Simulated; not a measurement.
{"formula": "Mg3BN3", "space_group": "P6_3/mmc", "property": "Seebeck coefficient against doping and temperature", "of": {"carriers": "holes"}, "method": {"name": "Boltzmann equation at a constant relaxation time, on HSE06's bands with spin–orbit coupling, as our own script fitted them to its levels and r²SCAN's", "program": "The DFT code and BoltzTraP2 26.3.1", "known_error": "In our only tests with gaps over 1 eV in r²SCAN, on three oxides and TiCoSb, whose gaps reach 2.2 eV, it fell short of all 14 measured coefficients, typically by a third. Our checks add no k-points between the lines that a note describes, so a value can occasionally be off by several times what they show, above all where many bands cross near an edge, as in a supercell."}, "notes": ["Each mass is that of one parabolic band with as many holes and the same conductivity or Seebeck coefficient.", "While one sign of carrier conducts, the coefficient depends on how the relaxation time changes with energy, and not on its length. The second set of values has scattering in proportion to the density of states, which in doped crystals missed measurements by more, nearly always falling short, and sometimes had the wrong sign.", "Doping only moves the Fermi level in the static crystal's bands, which is crude at 10²¹ per cm³. Phonon drag and polarons are left out, and whether the crystal can be so doped or so heated isn't calculated.", "The remaining notes are on the crystal's structure and ground state.", "The gap in r²SCAN is typically 20 to 30% too narrow, by our tests."], "caution": "Some of these results are doubtful; see the notes after them.", "values": {"net_doping_per_cm3": [1e+18, 1e+19, 1e+20, 1e+21], "seebeck_coefficient_microvolt_per_K": {"300 K": [716, 517, 319, 124], "600 K": [779, 580, 382, 185], "900 K": [818, 620, 422, 225]}, "seebeck_coefficient_with_scattering_by_density_of_states_microvolt_per_K": {"300 K": [690, 492, 299, 118], "600 K": [765, 566, 368, 174], "900 K": [803, 605, 406, 210]}, "seebeck_coefficient_by_axis_microvolt_per_K": {"a": {"300 K": [718, 519, 321, 125], "600 K": [779, 581, 382, 185], "900 K": [818, 620, 422, 225]}, "c": {"300 K": [null, null, null, null], "600 K": [null, null, null, null], "900 K": [null, null, null, null]}}, "conductivity_over_relaxation_time_1e18_per_ohm_m_s": {"300 K": [0.009, 0.09, 0.9, 9.3], "600 K": [0.0093, 0.093, 0.93, 9.3], "900 K": [0.0093, 0.093, 0.93, 9.3]}, "conductivity_over_relaxation_time_by_axis_1e18_per_ohm_m_s": {"a": {"300 K": [0.013, 0.13, 1.3, 14], "600 K": [0.014, 0.14, 1.4, 14], "900 K": [0.014, 0.14, 1.4, 14]}, "c": {"300 K": [null, null, null, null], "600 K": [null, null, null, null], "900 K": [null, null, null, null]}}, "fermi_level_below_the_valence_band_top_eV": {"300 K": [-0.15, -0.09, -0.03, 0.06], "600 K": [-0.35, -0.23, -0.1, 0.04], "900 K": [-0.56, -0.38, -0.2, 0.0]}, "conductivity_mass_in_electron_masses": {"300 K": [3.1, 3.1, 3.1, 3.0], "600 K": [3.0, 3.0, 3.0, 3.0], "900 K": [3.0, 3.0, 3.0, 3.0]}, "seebeck_mass_in_electron_masses": {"300 K": [5.6, 5.6, 5.5, 4.7], "600 K": [4.6, 4.5, 4.5, 4.2], "900 K": [4.1, 4.1, 4.1, 4.0]}, "highest_power_factor_over_relaxation_time_1e10_W_per_m_K2_s": {"300 K": 15, "600 K": 32, "900 K": 47}, "doping_at_that_power_factor_per_cm3": {"300 K": 6e+20, "600 K": 1e+21, "900 K": 1e+21}, "seebeck_coefficient_at_that_power_factor_microvolt_per_K": {"300 K": 165, "600 K": 185, "900 K": 225}, "gap_of_these_bands_eV": 2.52}, "structure": {"cell": {"a": 3.535, "c": 16.005}, "sites": [["Mg", "2b", 0, 0, 0.25], ["Mg", "4f", "1/3", "2/3", 0.1227], ["B", "2a", 0, 0, 0], ["N", "2c", "1/3", "2/3", 0.25], ["N", "4e", 0, 0, 0.0837]], "relaxed_in": "r²SCAN", "starting_structure": "a measured one from the Crystallography Open Database"}, "ground_state": {"method": "r²SCAN", "program": "dft", "energy_above_hull_meV_per_atom": 16, "magnetic_order": "none"}, "notes_on_the_results": {"notes": ["The bands are r²SCAN's, corrected by a fit to HSE06's own levels at 41 k-points. Near the edges the fit misses a point that is left out of it by about 1 meV, on average.", "The bands have a gap of 2.52 eV, against a gap of 1.82 eV in r²SCAN with spin–orbit coupling.", "The sums count the calculated bands' states within 1.2 eV of the band edges, with BoltzTraP2's limit on the Fermi function's argument (fd._FD_XMAX) set to 60. For the second set, our script finds the mean squared velocity at each energy in bins of 0.005 meV, on up to eight randomly shifted k-meshes.", "BoltzTraP2 interpolated the bands from 106 k-points that symmetry leaves distinct, and misses further points near the edges by about 1 meV. The crystal's lattice planes lie up to 16.0 Å apart, so each k-point near a band edge was put on a line of 12 across the zone, at right angles to those planes. As a check, the sums were repeated with lines of half as many, and with a Fourier series that is smoother from one line to the next, each time with other random shifts. That changes the given tables of Seebeck coefficients and conductivities by 5% or less, with a coefficient's size taken as at least 86 μV/K and at most 500. Any that it changes by over 5%, or doesn't give, is null, as is an axis's coefficient wherever its conductivity is. So is any mass or power factor that rests on one, or itself changes by over 10%, or whose best doping isn't settled.", "The values without an axis are for grains of all orientations side by side. It can conduct under 5% as well along c as it does at best, so the coefficient there is of little use.", "The highest power factor is sought among the dopings of 10¹⁷ to 10²¹ per cm³ that give the coefficient the carriers' own sign, and leave the Fermi level within 0.5 eV of the gap. At 600 and 900 K it is still rising at one of those limits.", "The remaining notes are on the crystal's structure and ground state.", "Only estimates put some other structures of this formula higher, so one may still be lower. They rest partly on a stored DFT result in the DFT code's r²SCAN+rVV10, shifted by a fit to the scale of the DFT code's r²SCAN, and partly on a structure that a learned potential relaxed, and DFT didn't."]}, "run_times": {"this_property": ["r²SCAN+SOC single point with band energies, 6 runs (14 atoms, 98 k-points): from 8 s (bands at 5 k-points) to 66 s (bands at 65 k-points) on 16 vCPUs, summing to 2.5 min.", "Gaussian-process model of a hybrid's correction to the bands, 3 runs: 1 to 2 s each on 4 vCPUs (AMD EPYC), summing to 5 s.", "HSE06+SOC single point with band energies, 2 runs (14 atoms, 25 k-points, light settings): 4.5 min (bands at 20 k-points) and 4.6 min (bands at 16 k-points) on 16 vCPUs (AMD EPYC).", "BoltzTraP2, band interpolation and Boltzmann transport, 3 runs (14 atoms, 6 bands): from 12 s to 17 s (both of those: 106 irreducible k-points) on 4 vCPUs (AMD EPYC), summing to 43 s.", "Together these used 3.1 vCPU-hours."]}}